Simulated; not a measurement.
{"formula": "La2Ni3SnGe4", "space_group": "P-4m2", "property": "electric field gradients and quadrupole couplings", "method": {"name": "r²SCAN", "program": "our DFT code", "known_error": "In our tests on 74 crystals, 83 quadrupole couplings of various elements lay typically 10% from the measured ones, and within 25% four times in five, though small ones can be far off."}, "notes": ["The gradients are for atoms at rest. Vzz is the tensor's principal value of largest size. A coupling is the size of eQVzz/h, for the isotope's tabulated quadrupole moment Q (Stone, IAEA, INDC(NDS)-0833, 2021). A site's number counts its element's sites in the structure's order.", "Spin–orbit coupling is left out, which can move the gradients at and beside Sn. In our tests it moved some heavy elements' by next to nothing, and Bi's in Bi₂Se₃ by over half."], "caution": "Some of these results are doubtful; see the notes after them.", "structure": {"cell": {"a": 4.236, "c": 10.318}, "sites": [["La", "2g", 0, 0.5, 0.2686], ["Ni", "1a", 0, 0, 0], ["Ni", "2g", 0, 0.5, 0.6127], ["Sn", "1b", 0.5, 0.5, 0], ["Ge", "1c", 0.5, 0.5, 0.5], ["Ge", "1d", 0, 0, 0.5], ["Ge", "2g", 0, 0.5, 0.8407]], "relaxed_in": "r²SCAN", "starting_structure": "a calculated one from the Alexandria database"}, "values": {"sites": {"La": {"Vzz_1e21_V_per_m2": 5.42, "asymmetry": 0.76, "Vzz_axis": "along c (towards a neighbouring Ni)", "isotope": "139La", "quadrupole_coupling_size_MHz": 27.0, "highest_NQR_line_MHz": 5.44}, "Ni1": {"Vzz_1e21_V_per_m2": -1.09, "asymmetry": 0.0, "isotope": "61Ni", "quadrupole_coupling_size_MHz": 4.29, "highest_NQR_line_MHz": 2.14}, "Ni2": {"Vzz_1e21_V_per_m2": 0.82, "asymmetry": 0.29, "isotope": "61Ni", "quadrupole_coupling_size_MHz": 3.23, "highest_NQR_line_MHz": 1.64}, "Sn": {"Vzz_1e21_V_per_m2": -8.17, "asymmetry": 0.0}, "Ge1": {"Vzz_1e21_V_per_m2": -9.85, "asymmetry": 0.0, "isotope": "73Ge", "quadrupole_coupling_size_MHz": 46.7, "highest_NQR_line_MHz": 7.78}, "Ge2": {"Vzz_1e21_V_per_m2": -11.4, "asymmetry": 0.0, "isotope": "73Ge", "quadrupole_coupling_size_MHz": 54.0, "highest_NQR_line_MHz": 8.99}, "Ge3": {"Vzz_1e21_V_per_m2": 6.84, "asymmetry": 0.58, "isotope": "73Ge", "quadrupole_coupling_size_MHz": 32.4, "highest_NQR_line_MHz": 5.25}}}, "ground_state": {"method": "r²SCAN", "program": "our DFT code", "energy_above_hull_meV_per_atom": 77, "magnetic_order": "none"}, "notes_on_the_results": {"notes": ["The gradient at Ni1 and Ni2 is less sure than the known error says. In our repeats of gradients over 0.3 × 10²¹ V/m² that passed our other checks, our DFT code's and VASP's sizes differed by over a quarter at 17 of 48 sites of Ni and 12 of 44 of Ir, against 4% of all others.", "At Ni1, Ni2, Sn, Ge1, Ge2 and Ge3, a coarser mesh of k-points may change the gradient by up to a quarter, or by 0.04 × 10²¹ V/m² where it is small."]}, "run_times": {"this_property": ["Our DFT code, r²SCAN single point with electric field gradients (10 atoms, 2,250 k-points): 33 s on 16 vCPUs (AMD EPYC).", "Our DFT code, r²SCAN single point with electric field gradients (10 atoms, 968 k-points): 1.7 min on 4 vCPUs (Intel Xeon).", "Together these used 16 vCPU-minutes."]}}